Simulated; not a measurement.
{"formula": "Th4P3S", "space_group": "R-3m", "property": "orbital make-up of the electronic states", "method": {"name": "r²SCAN, with Löwdin's projections of the states", "program": "our DFT code", "known_error": "In our tests on 61 crystals, our DFT code and VASP agreed within 0.05 eV on a centre and 1 point on a share nine times in ten, but another choice of orbitals often changes a share by 10 to 60% of itself, and typically moves a centre by 0.1 eV, or by 0.3 for an early metal's d and 0.7 for a metal's p."}, "notes": ["Our DFT code projects the states on free atoms' orbitals, made orthogonal by Löwdin's method, and our own script averages over energy, so counts and shares are approximate.", "A shell's centre is the mean energy of the middle 80% of its filled states, over all its element's atoms, and its marks are the means around their 10% and 90% points. Its count includes its share of the bonds, so a formally empty shell has one too.", "Energies are from the Fermi level, and states are counted down to −12 eV, or −17 for Th 6d, P 3p and S 3p. A shell may have gaps between its marks, so its centre is a mean and needn't be a level. Weight in a distant band can pull a mark far out, and the centre too.", "Densities of states are of both spins, and are converged to about 5%, except beside narrow peaks and in dips. Those at the Fermi level are averaged over about 0.1 eV, so beside a steep edge they take in its tail.", "The rest of the states lies in shells that aren't named, such as most elements' outer s, or in no orbital, as between the atoms. Most metals' empty p shells aren't projected on, so their neighbours' counts and shares take in part of that weight.", "The d shell of Th is wide enough to take in part of the neighbours' states, so its weight in the filled states and at the Fermi level can be too high.", "The f shell of Th is empty in the free atom, so its count is mixed in from other states, and its weight in the filled states and at the Fermi level depends much on the projection.", "These states are calculated without spin–orbit coupling, which would split Th 5f and Th 6d."], "caution": "The crystal's structure or ground state is in some doubt; see the notes after the results.", "structure": {"cell": {"a": 4.132, "c": 40.278}, "sites": [["Th", "6c", 0, 0, 0.1251], ["Th", "6c", 0, 0, 0.3757], ["P", "3a", 0, 0, 0], ["P", "6c", 0, 0, 0.249], ["S", "3b", 0, 0, 0.5]], "relaxed_in": "r²SCAN", "starting_structure": "a calculated one from the Alexandria database"}, "values": {"filled_shells": {"Th 6d": {"electrons_per_atom": 2.7, "centre_eV": -3.29, "lower_mark_eV": null, "upper_mark_eV": -0.5}, "Th 5f": {"electrons_per_atom": 0.6, "centre_eV": -1.98, "lower_mark_eV": -5.6, "upper_mark_eV": -0.2}, "P 3p": {"electrons_per_atom": 3.6, "centre_eV": -3.25, "lower_mark_eV": -4.5, "upper_mark_eV": -2.4}, "S 3p": {"electrons_per_atom": 4.3, "centre_eV": -5.23, "lower_mark_eV": -5.9, "upper_mark_eV": -3.7}}, "states_at_the_fermi_level_per_eV_per_atom": 0.61, "mean_states_per_eV_per_atom_in_ranges_from_the_fermi_level": {"−1.5 to 0 eV": 0.38, "−0.3 to 0 eV": 0.55, "0 to 0.3 eV": 0.6, "0 to 1.5 eV": 0.93}, "shares_at_the_fermi_level_percent": {"Th 6d": 53, "Th 5f": 33, "P 3p": 5, "S 3p": 1, "the rest": 7}, "states_at_the_fermi_level_per_eV_per_atom_of_its_element": {"Th 6d": 0.65, "Th 5f": 0.41, "P 3p": 0.086, "S 3p": 0.063}}, "ground_state": {"method": "r²SCAN", "program": "our DFT code", "energy_above_hull_meV_per_atom": 6, "magnetic_order": "none"}, "notes_on_the_results": {"notes": ["Part of Th 6d lies far down, among the s bands, which pull its lower mark down to −8.8 eV, so that isn't given as a value.", "Within 1.5 eV of the Fermi level the density of states, per eV and atom and averaged over about 0.1 eV, is highest (2.33) at the upper end of that range. Within 1.5 eV of the Fermi level it is lowest (0.17) at the lower end of that range.", "The remaining notes are on the crystal's structure and ground state.", "The crystal lies 6 meV per atom above another structure of this formula, one built by analogy with a form of Th₄As₃S, in space group P2/c."]}, "run_times": {"this_property": ["Our DFT code, r²SCAN single point with density of states (8 atoms, 10×10×10 k-mesh, 18×18×18 k-mesh for the density of states): 44 s on 16 vCPUs (Intel Xeon)."]}}